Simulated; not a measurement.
{"material": "amorphous Zr₀.₇Nb₀.₃O₂.₁₅ on GaN", "family": "amorphous insulators on GaN and silicon carbide", "design": {"channel": "GaN", "host": "Zr", "guest": "Nb", "share": 0.3, "nitrogen": 0}, "what": "one periodic stack of amorphous Zr₀.₇Nb₀.₃O₂.₁₅ and GaN(0001), with two interfaces", "formula": "Ga120Nb10Zr23H18N120O80", "method": "Quenched from the melt with the learned potential PET-MAD, and partly relaxed in r²SCAN with the channel's inner planes held. The barriers use this stack's line-up, HSE06 edges for the channel, and dielectric-dependent PBE0 edges for the vibrating glass. The channel is two mirrored halves, whose backs are capped with hydrogen and face each other across a gap.", "check_against_measurements": {"summary": "Barriers for holes were compared with 18 photoemission values from three groups, mostly of simple oxides on GaN. A change of insulator within one group's values was 0.63 eV off, against 1.03 eV for predicting no change, but among the metal oxides alone it was hardly better than predicting no change. Barriers for electrons failed the same check (1.6 eV off, no better than no change), and oxynitrides, the interface's own dipole and the other properties are unchecked.", "properties": {"barrier for holes": {"bar": "missed, with an error in a change of 0.63 eV, where 0.5 was allowed and predicting no change gives 1.03", "least_change_taken_as_resolved": "0.65 eV"}}, "failed": {"barrier for electrons": "an error in a change of 1.63 eV, against a bar of 0.50 and 1.60 for predicting no change"}}, "known_limit": "Against 12 measured cases on GaN and SiC, ten of this method's conduction edges were within about 0.8 eV, as often high as low. MgO's was about 3 eV too low, and that of an oxide of Al and Ti 1.5 eV too high. So a change in the barrier for electrons between insulators was no better than predicting none.", "caveats": ["By our own rule, a cell is partly crystallised if its cations' strongest Bragg peak is over half a perfect crystal's. Glassy ones have 0.15 to 0.4 of it, and some lie between.", "The hybrid's gaps of these glasses can miss those of real films by about 2 eV either way. Silica's is 9.9 eV against a measured 8.9 (Afanas'ev and Stesmans, 2000), and MgO's barriers on GaN are 2.3 eV for holes and 0.1 for electrons, against a measured 1.2 and 2.8 (Supardan and colleagues, 2019)."], "against_photoemission": "This very pair wasn't compared. In the check's ZrO₂ on GaN, the insulator's conduction edge over the channel's valence edge is 0.32 eV below one group's measured value, and the barrier for holes is 0.75 eV above one group's measured value. This design may miss by another amount.", "quench_ps": 13.8, "partly_crystallised": false, "strongest_bragg_peak_of_the_cations": 0.344, "barriers_ev": {"electrons": 0.7, "holes": 1.2}, "r2scan_gap_at_one_k_point_ev": 2.424, "largest_force_left_ev_angstrom": 0.086, "structure_from_learned_potential": {"lattice_angstrom": [[9.567, 5.524, 0.0], [-9.567, 5.524, 0.0], [0.0, 0.0, 45.788]], "sites_fractional": [["Ga", 0.9979, 0.5007, 0.6133], ["Ga", 0.1653, 0.8364, 0.6109], ["Ga", 0.0019, 0.0021, 0.6091], ["Ga", 0.1688, 0.3409, 0.6139], ["Ga", 0.339, 0.6729, 0.6134], ["Ga", 0.3358, 0.1715, 0.6114], ["Ga", 0.5006, 0.5044, 0.6133], ["Ga", 0.6707, 0.8407, 0.6126], ["Ga", 0.499, 0.0042, 0.6136], ["Ga", 0.6675, 0.3389, 0.6122], ["Ga", 0.8361, 0.6707, 0.6128], ["Ga", 0.8364, 0.167, 0.6129], ["N", 0.1681, 0.667, 0.6001], ["N", 0.3353, 0.0047, 0.5979], ["N", 0.17, 0.1746, 0.5991], ["N", 0.3357, 0.5049, 0.5991], ["N", 0.5025, 0.8396, 0.5989], ["N", 0.5016, 0.3394, 0.5982], ["N", 0.6672, 0.6705, 0.5999], ["N", 0.8342, 0.0032, 0.597], ["N", 0.6685, 0.1704, 0.6003], ["N", 0.8345, 0.5025, 0.5982], ["N", 0.9987, 0.8335, 0.5969], ["N", 0.0011, 0.3362, 0.5989], ["Ga", 0.1669, 0.666, 0.5567], ["Ga", 0.3341, 0.0007, 0.5558], ["Ga", 0.1676, 0.1686, 0.5561], ["Ga", 0.3337, 0.5005, 0.5565], ["Ga", 0.5003, 0.8342, 0.5564], ["Ga", 0.5004, 0.3345, 0.5559], ["Ga", 0.6667, 0.6671, 0.5567], ["Ga", 0.8327, 0.0003, 0.5553], ["Ga", 0.6669, 0.1668, 0.5568], ["Ga", 0.8338, 0.5003, 0.556], ["Ga", 0.9994, 0.8326, 0.5552], ["Ga", 0.0002, 0.3336, 0.5564], ["N", 0.0, 0.5, 0.5421], ["N", 0.1667, 0.8333, 0.5421], ["N", 0.0, 0.0, 0.5421], ["N", 0.1667, 0.3333, 0.5421], ["N", 0.3333, 0.6667, 0.5421], ["N", 0.3333, 0.1667, 0.5421], ["N", 0.5, 0.5, 0.5421], ["N", 0.6667, 0.8333, 0.5421], ["N", 0.5, 0.0, 0.5421], ["N", 0.6667, 0.3333, 0.5421], ["N", 0.8333, 0.6667, 0.5421], ["N", 0.8333, 0.1667, 0.5421], ["Ga", 0.0, 0.5, 0.4993], ["Ga", 0.1667, 0.8333, 0.4993], ["Ga", 0.0, 0.0, 0.4993], ["Ga", 0.1667, 0.3333, 0.4993], ["Ga", 0.3333, 0.6667, 0.4993], ["Ga", 0.3333, 0.1667, 0.4993], ["Ga", 0.5, 0.5, 0.4993], ["Ga", 0.6667, 0.8333, 0.4993], ["Ga", 0.5, 0.0, 0.4993], ["Ga", 0.6667, 0.3333, 0.4993], ["Ga", 0.8333, 0.6667, 0.4993], ["Ga", 0.8333, 0.1667, 0.4993], ["N", 0.1667, 0.6667, 0.4854], ["N", 0.3333, 1.0, 0.4854], ["N", 0.1667, 0.1667, 0.4854], ["N", 0.3333, 0.5, 0.4854], ["N", 0.5, 0.8333, 0.4854], ["N", 0.5, 0.3333, 0.4854], ["N", 0.6667, 0.6667, 0.4854], ["N", 0.8333, 1.0, 0.4854], ["N", 0.6667, 0.1667, 0.4854], ["N", 0.8333, 0.5, 0.4854], ["N", 0.0, 0.8333, 0.4854], ["N", 1.0, 0.3333, 0.4854], ["Ga", 0.1667, 0.6667, 0.4426], ["Ga", 0.3333, 1.0, 0.4426], ["Ga", 0.1667, 0.1667, 0.4426], ["Ga", 0.3333, 0.5, 0.4426], ["Ga", 0.5, 0.8333, 0.4426], ["Ga", 0.5, 0.3333, 0.4426], ["Ga", 0.6667, 0.6667, 0.4426], ["Ga", 0.8333, 1.0, 0.4426], ["Ga", 0.6667, 0.1667, 0.4426], ["Ga", 0.8333, 0.5, 0.4426], ["Ga", 0.0, 0.8333, 0.4426], ["Ga", 1.0, 0.3333, 0.4426], ["N", 0.0, 0.5, 0.4286], ["N", 0.1667, 0.8333, 0.4286], ["N", 0.0, 0.0, 0.4286], ["N", 0.1667, 0.3333, 0.4286], ["N", 0.3333, 0.6667, 0.4286], ["N", 0.3333, 0.1667, 0.4286], ["N", 0.5, 0.5, 0.4286], ["N", 0.6667, 0.8333, 0.4286], ["N", 0.5, 0.0, 0.4286], ["N", 0.6667, 0.3333, 0.4286], ["N", 0.8333, 0.6667, 0.4286], ["N", 0.8333, 0.1667, 0.4286], ["Ga", 0.0, 0.5, 0.3859], ["Ga", 0.1667, 0.8333, 0.3859], ["Ga", 0.0, 0.0, 0.3859], ["Ga", 0.1667, 0.3333, 0.3859], ["Ga", 0.3333, 0.6667, 0.3859], ["Ga", 0.3333, 0.1667, 0.3859], ["Ga", 0.5, 0.5, 0.3859], ["Ga", 0.6667, 0.8333, 0.3859], ["Ga", 0.5, 0.0, 0.3859], ["Ga", 0.6667, 0.3333, 0.3859], ["Ga", 0.8333, 0.6667, 0.3859], ["Ga", 0.8333, 0.1667, 0.3859], ["N", 0.1667, 0.6667, 0.3719], ["N", 0.3333, 1.0, 0.3719], ["N", 0.1667, 0.1667, 0.3719], ["N", 0.3333, 0.5, 0.3719], ["N", 0.5, 0.8333, 0.3719], ["N", 0.5, 0.3333, 0.3719], ["N", 0.6667, 0.6667, 0.3719], ["N", 0.8333, 1.0, 0.3719], ["N", 0.6667, 0.1667, 0.3719], ["N", 0.8333, 0.5, 0.3719], ["N", 0.0, 0.8333, 0.3719], ["N", 1.0, 0.3333, 0.3719], ["H", 0.3333, 1.0, 0.3496], ["H", 0.1667, 0.1667, 0.3496], ["H", 0.3333, 0.5, 0.3496], ["H", 0.5, 0.8333, 0.3496], ["H", 0.6667, 0.6667, 0.3496], ["H", 0.6667, 0.1667, 0.3496], ["H", 0.8333, 0.5, 0.3496], ["H", 0.0, 0.8333, 0.3496], ["H", 1.0, 0.3333, 0.3496], ["Ga", 0.9978, 0.493, 0.0001], ["Ga", 0.1646, 0.8228, 0.997], ["Ga", 0.0008, 0.0013, 0.9988], ["Ga", 0.168, 0.3323, 0.0031], ["Ga", 0.3381, 0.6716, 0.0023], ["Ga", 0.3333, 0.1614, 0.9996], ["Ga", 0.5035, 0.4992, 0.0008], ["Ga", 0.6684, 0.8322, 0.9998], ["Ga", 0.5011, 0.9996, 0.0013], ["Ga", 0.6688, 0.3289, 0.9983], ["Ga", 0.8355, 0.6641, 0.9997], ["Ga", 0.8347, 0.1626, 0.0012], ["N", 0.165, 0.661, 0.0141], ["N", 0.3281, 0.9929, 0.0129], ["N", 0.168, 0.1635, 0.0143], ["N", 0.3367, 0.5012, 0.0146], ["N", 0.5051, 0.835, 0.0154], ["N", 0.5006, 0.3291, 0.0127], ["N", 0.6691, 0.6661, 0.0142], ["N", 0.8351, 0.996, 0.0142], ["N", 0.6684, 0.165, 0.0147], ["N", 0.8329, 0.497, 0.0138], ["N", 0.0036, 0.8345, 0.0119], ["N", 0.0008, 0.3303, 0.0151], ["Ga", 0.166, 0.6662, 0.0566], ["Ga", 0.3319, 0.9983, 0.0561], ["Ga", 0.1666, 0.1654, 0.0568], ["Ga", 0.3344, 0.5006, 0.0571], ["Ga", 0.5015, 0.8341, 0.0573], ["Ga", 0.5005, 0.3325, 0.0561], ["Ga", 0.6673, 0.6671, 0.0566], ["Ga", 0.8337, 0.9993, 0.0567], ["Ga", 0.667, 0.1669, 0.0567], ["Ga", 0.833, 0.4994, 0.0563], ["Ga", 0.001, 0.8338, 0.0556], ["Ga", 0.9998, 0.3333, 0.0572], ["N", 0.0, 0.5, 0.0707], ["N", 0.1667, 0.8333, 0.0707], ["N", 0.0, 0.0, 0.0707], ["N", 0.1667, 0.3333, 0.0707], ["N", 0.3333, 0.6667, 0.0707], ["N", 0.3333, 0.1667, 0.0707], ["N", 0.5, 0.5, 0.0707], ["N", 0.6667, 0.8333, 0.0707], ["N", 0.5, 0.0, 0.0707], ["N", 0.6667, 0.3333, 0.0707], ["N", 0.8333, 0.6667, 0.0707], ["N", 0.8333, 0.1667, 0.0707], ["Ga", 0.0, 0.5, 0.1134], ["Ga", 0.1667, 0.8333, 0.1134], ["Ga", 0.0, 0.0, 0.1134], ["Ga", 0.1667, 0.3333, 0.1134], ["Ga", 0.3333, 0.6667, 0.1134], ["Ga", 0.3333, 0.1667, 0.1134], ["Ga", 0.5, 0.5, 0.1134], ["Ga", 0.6667, 0.8333, 0.1134], ["Ga", 0.5, 0.0, 0.1134], ["Ga", 0.6667, 0.3333, 0.1134], ["Ga", 0.8333, 0.6667, 0.1134], ["Ga", 0.8333, 0.1667, 0.1134], ["N", 0.1667, 0.6667, 0.1274], ["N", 0.3333, 1.0, 0.1274], ["N", 0.1667, 0.1667, 0.1274], ["N", 0.3333, 0.5, 0.1274], ["N", 0.5, 0.8333, 0.1274], ["N", 0.5, 0.3333, 0.1274], ["N", 0.6667, 0.6667, 0.1274], ["N", 0.8333, 1.0, 0.1274], ["N", 0.6667, 0.1667, 0.1274], ["N", 0.8333, 0.5, 0.1274], ["N", 0.0, 0.8333, 0.1274], ["N", 1.0, 0.3333, 0.1274], ["Ga", 0.1667, 0.6667, 0.1702], ["Ga", 0.3333, 1.0, 0.1702], ["Ga", 0.1667, 0.1667, 0.1702], ["Ga", 0.3333, 0.5, 0.1702], ["Ga", 0.5, 0.8333, 0.1702], ["Ga", 0.5, 0.3333, 0.1702], ["Ga", 0.6667, 0.6667, 0.1702], ["Ga", 0.8333, 1.0, 0.1702], ["Ga", 0.6667, 0.1667, 0.1702], ["Ga", 0.8333, 0.5, 0.1702], ["Ga", 0.0, 0.8333, 0.1702], ["Ga", 1.0, 0.3333, 0.1702], ["N", 0.0, 0.5, 0.1841], ["N", 0.1667, 0.8333, 0.1841], ["N", 0.0, 0.0, 0.1841], ["N", 0.1667, 0.3333, 0.1841], ["N", 0.3333, 0.6667, 0.1841], ["N", 0.3333, 0.1667, 0.1841], ["N", 0.5, 0.5, 0.1841], ["N", 0.6667, 0.8333, 0.1841], ["N", 0.5, 0.0, 0.1841], ["N", 0.6667, 0.3333, 0.1841], ["N", 0.8333, 0.6667, 0.1841], ["N", 0.8333, 0.1667, 0.1841], ["Ga", 0.0, 0.5, 0.2269], ["Ga", 0.1667, 0.8333, 0.2269], ["Ga", 0.0, 0.0, 0.2269], ["Ga", 0.1667, 0.3333, 0.2269], ["Ga", 0.3333, 0.6667, 0.2269], ["Ga", 0.3333, 0.1667, 0.2269], ["Ga", 0.5, 0.5, 0.2269], ["Ga", 0.6667, 0.8333, 0.2269], ["Ga", 0.5, 0.0, 0.2269], ["Ga", 0.6667, 0.3333, 0.2269], ["Ga", 0.8333, 0.6667, 0.2269], ["Ga", 0.8333, 0.1667, 0.2269], ["N", 0.1667, 0.6667, 0.2409], ["N", 0.3333, 1.0, 0.2409], ["N", 0.1667, 0.1667, 0.2409], ["N", 0.3333, 0.5, 0.2409], ["N", 0.5, 0.8333, 0.2409], ["N", 0.5, 0.3333, 0.2409], ["N", 0.6667, 0.6667, 0.2409], ["N", 0.8333, 1.0, 0.2409], ["N", 0.6667, 0.1667, 0.2409], ["N", 0.8333, 0.5, 0.2409], ["N", 0.0, 0.8333, 0.2409], ["N", 1.0, 0.3333, 0.2409], ["H", 0.3333, 1.0, 0.2631], ["H", 0.1667, 0.1667, 0.2631], ["H", 0.3333, 0.5, 0.2631], ["H", 0.5, 0.8333, 0.2631], ["H", 0.6667, 0.6667, 0.2631], ["H", 0.6667, 0.1667, 0.2631], ["H", 0.8333, 0.5, 0.2631], ["H", 0.0, 0.8333, 0.2631], ["H", 1.0, 0.3333, 0.2631], ["O", 0.6832, 0.8716, 0.6527], ["O", 0.1515, 0.5002, 0.703], ["O", 0.85, 0.6522, 0.7743], ["O", 0.3814, 0.6854, 0.6535], ["O", 0.9253, 0.5959, 0.8459], ["O", 0.0954, 0.7222, 0.8953], ["Zr", 0.3354, 0.5293, 0.6833], ["Zr", 0.8118, 0.2838, 0.935], ["O", 0.3054, 0.8269, 0.6977], ["Zr", 0.5202, 0.8663, 0.6805], ["O", 0.8224, 0.3203, 0.7015], ["O", 0.8286, 0.6634, 0.96], ["Zr", 0.1115, 0.8001, 0.8542], ["O", 0.783, 0.023, 0.762], ["O", 0.366, 0.6936, 0.9623], ["O", 0.4604, 0.699, 0.7088], ["O", 0.6237, 0.2285, 0.7642], ["Zr", 0.8747, 0.0467, 0.922], ["O", 0.7946, 0.8407, 0.9104], ["Zr", 0.0599, 0.0599, 0.8539], ["O", 0.1676, 0.021, 0.7032], ["O", 0.2806, 0.2954, 0.8588], ["O", 0.2898, 0.1418, 0.7559], ["Nb", 0.4668, 0.3724, 0.8483], ["O", 0.2863, 0.5518, 0.8648], ["Zr", 0.2814, 0.769, 0.7912], ["O", 0.2952, 0.3557, 0.9132], ["O", 0.6815, 0.3066, 0.9591], ["O", 0.4751, 0.4833, 0.6551], ["O", 0.1833, 0.5376, 0.9173], ["Nb", 0.2052, 0.9982, 0.7818], ["O", 0.6742, 0.837, 0.9587], ["O", 0.6508, 0.3598, 0.6525], ["O", 0.8538, 0.1637, 0.9616], ["O", 0.1373, 0.7564, 0.9581], ["O", 0.725, 0.5979, 0.8943], ["O", 0.5558, 0.0053, 0.7222], ["O", 0.1865, 0.8278, 0.7564], ["O", 0.9838, 0.9901, 0.6482], ["O", 0.0074, 0.9627, 0.7575], ["Zr", 0.8242, 0.1479, 0.8451], ["Nb", 0.5904, 0.2142, 0.8037], ["O", 0.6967, 0.7573, 0.7464], ["O", 0.4899, 0.9871, 0.962], ["O", 0.807, 0.2861, 0.8695], ["Zr", 0.5304, 0.8809, 0.9356], ["O", 0.1236, 0.5663, 0.8073], ["Nb", 0.4018, 0.7437, 0.8673], ["O", 0.9629, 0.4714, 0.6538], ["O", 0.3096, 0.7955, 0.839], ["O", 0.8462, 0.0152, 0.8731], ["O", 0.8766, 0.8383, 0.6984], ["O", 0.3659, 0.003, 0.7958], ["Zr", 0.1808, 0.1797, 0.7238], ["Zr", 0.8868, 0.7709, 0.7397], ["O", 0.9834, 0.2602, 0.9121], ["Zr", 0.74, 0.7658, 0.8689], ["Zr", 0.9265, 0.5702, 0.8004], ["O", 0.0154, 0.046, 0.9574], ["Zr", 0.987, 0.321, 0.6788], ["O", 0.0011, 0.1545, 0.7], ["O", 0.835, 0.647, 0.6521], ["O", 0.4582, 0.2749, 0.8136], ["O", 0.7071, 0.9386, 0.7036], ["O", 0.8708, 0.9987, 0.8191], ["O", 0.123, 0.0804, 0.8066], ["Nb", 0.951, 0.0879, 0.7845], ["O", 0.1635, 0.8594, 0.6495], ["O", 0.9368, 0.8398, 0.8547], ["O", 0.0901, 0.1009, 0.9019], ["O", 0.2356, 0.6154, 0.7575], ["O", 0.4615, 0.1749, 0.7004], ["O", 0.8846, 0.4772, 0.9117], ["O", 0.48, 0.9939, 0.6543], ["O", 0.5828, 0.8057, 0.8555], ["O", 0.4812, 0.827, 0.7731], ["Nb", 0.8674, 0.9753, 0.6782], ["O", 0.5048, 0.6706, 0.9132], ["O", 0.9397, 0.4585, 0.7642], ["O", 0.8616, 0.1621, 0.6528], ["O", 0.1009, 0.792, 0.8077], ["O", 0.5126, 0.5199, 0.9601], ["Zr", 0.3527, 0.534, 0.9394], ["O", 0.588, 0.5627, 0.8451], ["Zr", 0.8372, 0.5204, 0.6799], ["Zr", 0.1547, 0.363, 0.8841], ["O", 0.9793, 0.4637, 0.96], ["O", 0.9397, 0.2442, 0.8007], ["O", 0.1993, 0.3391, 0.963], ["O", 0.2029, 0.0007, 0.8573], ["O", 0.9684, 0.653, 0.7136], ["Zr", 0.0839, 0.4239, 0.7756], ["O", 0.6499, 0.4349, 0.7046], ["O", 0.6967, 0.0593, 0.9175], ["O", 0.0384, 0.2448, 0.851], ["O", 0.7436, 0.3837, 0.8151], ["O", 0.1709, 0.3808, 0.6539], ["Zr", 0.7847, 0.4562, 0.8732], ["O", 0.3093, 0.1498, 0.9581], ["O", 0.3594, 0.1824, 0.6519], ["O", 0.5691, 0.3219, 0.8717], ["O", 0.638, 0.0969, 0.8226], ["Nb", 0.6196, 0.8729, 0.7447], ["Zr", 0.6339, 0.209, 0.7216], ["Zr", 0.2922, 0.9885, 0.677], ["O", 0.3386, 0.3505, 0.7024], ["Nb", 0.4977, 0.342, 0.6773], ["O", 0.4003, 0.8396, 0.9], ["Zr", 0.1648, 0.6835, 0.7233], ["Nb", 0.0728, 0.6176, 0.9295], ["O", 0.1013, 0.2517, 0.7589], ["Zr", 0.6893, 0.662, 0.9347], ["Nb", 0.1891, 0.1886, 0.9387]]}, "structure_after_r2scan": {"lattice_angstrom": [[9.567, 5.524, 0.0], [-9.567, 5.524, 0.0], [0.0, 0.0, 45.788]], "sites_fractional": [["Ga", 0.9929, 0.4968, 0.6136], ["Ga", 0.1607, 0.8322, 0.611], ["Ga", 0.997, 0.9979, 0.6095], ["Ga", 0.1632, 0.3368, 0.6138], ["Ga", 0.3343, 0.6687, 0.6133], ["Ga", 0.3309, 0.1671, 0.6114], ["Ga", 0.4955, 0.5001, 0.6134], ["Ga", 0.6652, 0.8368, 0.6127], ["Ga", 0.4937, 0.9993, 0.6142], ["Ga", 0.6625, 0.335, 0.6123], ["Ga", 0.8309, 0.6665, 0.613], ["Ga", 0.8311, 0.1629, 0.613], ["N", 0.1634, 0.663, 0.6001], ["N", 0.3308, 0.0006, 0.5981], ["N", 0.165, 0.1704, 0.5992], ["N", 0.3309, 0.5007, 0.5991], ["N", 0.498, 0.836, 0.5989], ["N", 0.4969, 0.3356, 0.5983], ["N", 0.6622, 0.6669, 0.6], ["N", 0.8297, 0.9995, 0.5972], ["N", 0.6633, 0.1663, 0.6005], ["N", 0.8299, 0.499, 0.5984], ["N", 0.9941, 0.8299, 0.5971], ["N", 0.9959, 0.3325, 0.599], ["Ga", 0.1662, 0.6655, 0.5567], ["Ga", 0.3337, 0.0002, 0.5559], ["Ga", 0.1669, 0.1681, 0.5562], ["Ga", 0.3331, 0.5, 0.5564], ["Ga", 0.4998, 0.834, 0.5564], ["Ga", 0.4999, 0.3342, 0.5559], ["Ga", 0.6661, 0.6667, 0.5567], ["Ga", 0.8323, 1.0, 0.5555], ["Ga", 0.6661, 0.1663, 0.5569], ["Ga", 0.8333, 0.5001, 0.5561], ["Ga", 0.9988, 0.8322, 0.5553], ["Ga", 0.9995, 0.3333, 0.5565], ["N", 0.0, 0.5, 0.5421], ["N", 0.1667, 0.8333, 0.5421], ["N", 0.0, 0.0, 0.5421], ["N", 0.1667, 0.3333, 0.5421], ["N", 0.3333, 0.6667, 0.5421], ["N", 0.3333, 0.1667, 0.5421], ["N", 0.5, 0.5, 0.5421], ["N", 0.6667, 0.8333, 0.5421], ["N", 0.5, 0.0, 0.5421], ["N", 0.6667, 0.3333, 0.5421], ["N", 0.8333, 0.6667, 0.5421], ["N", 0.8333, 0.1667, 0.5421], ["Ga", 0.0, 0.5, 0.4993], ["Ga", 0.1667, 0.8333, 0.4993], ["Ga", 0.0, 0.0, 0.4993], ["Ga", 0.1667, 0.3333, 0.4993], ["Ga", 0.3333, 0.6667, 0.4993], ["Ga", 0.3333, 0.1667, 0.4993], ["Ga", 0.5, 0.5, 0.4993], ["Ga", 0.6667, 0.8333, 0.4993], ["Ga", 0.5, 0.0, 0.4993], ["Ga", 0.6667, 0.3333, 0.4993], ["Ga", 0.8333, 0.6667, 0.4993], ["Ga", 0.8333, 0.1667, 0.4993], ["N", 0.1667, 0.6667, 0.4854], ["N", 0.3333, 1.0, 0.4854], ["N", 0.1667, 0.1667, 0.4854], ["N", 0.3333, 0.5, 0.4854], ["N", 0.5, 0.8333, 0.4854], ["N", 0.5, 0.3333, 0.4854], ["N", 0.6667, 0.6667, 0.4854], ["N", 0.8333, 1.0, 0.4854], ["N", 0.6667, 0.1667, 0.4854], ["N", 0.8333, 0.5, 0.4854], ["N", 0.0, 0.8333, 0.4854], ["N", 1.0, 0.3333, 0.4854], ["Ga", 0.1667, 0.6667, 0.4426], ["Ga", 0.3333, 1.0, 0.4426], ["Ga", 0.1667, 0.1667, 0.4426], ["Ga", 0.3333, 0.5, 0.4426], ["Ga", 0.5, 0.8333, 0.4426], ["Ga", 0.5, 0.3333, 0.4426], ["Ga", 0.6667, 0.6667, 0.4426], ["Ga", 0.8333, 1.0, 0.4426], ["Ga", 0.6667, 0.1667, 0.4426], ["Ga", 0.8333, 0.5, 0.4426], ["Ga", 0.0, 0.8333, 0.4426], ["Ga", 1.0, 0.3333, 0.4426], ["N", 0.0, 0.5, 0.4286], ["N", 0.1667, 0.8333, 0.4286], ["N", 0.0, 0.0, 0.4286], ["N", 0.1667, 0.3333, 0.4286], ["N", 0.3333, 0.6667, 0.4286], ["N", 0.3333, 0.1667, 0.4286], ["N", 0.5, 0.5, 0.4286], ["N", 0.6667, 0.8333, 0.4286], ["N", 0.5, 0.0, 0.4286], ["N", 0.6667, 0.3333, 0.4286], ["N", 0.8333, 0.6667, 0.4286], ["N", 0.8333, 0.1667, 0.4286], ["Ga", 0.0, 0.5, 0.3859], ["Ga", 0.1667, 0.8333, 0.3859], ["Ga", 0.0, 0.0, 0.3859], ["Ga", 0.1667, 0.3333, 0.3859], ["Ga", 0.3333, 0.6667, 0.3859], ["Ga", 0.3333, 0.1667, 0.3859], ["Ga", 0.5, 0.5, 0.3859], ["Ga", 0.6667, 0.8333, 0.3859], ["Ga", 0.5, 0.0, 0.3859], ["Ga", 0.6667, 0.3333, 0.3859], ["Ga", 0.8333, 0.6667, 0.3859], ["Ga", 0.8333, 0.1667, 0.3859], ["N", 0.1667, 0.6667, 0.3719], ["N", 0.3333, 1.0, 0.3719], ["N", 0.1667, 0.1667, 0.3719], ["N", 0.3333, 0.5, 0.3719], ["N", 0.5, 0.8333, 0.3719], ["N", 0.5, 0.3333, 0.3719], ["N", 0.6667, 0.6667, 0.3719], ["N", 0.8333, 1.0, 0.3719], ["N", 0.6667, 0.1667, 0.3719], ["N", 0.8333, 0.5, 0.3719], ["N", 0.0, 0.8333, 0.3719], ["N", 1.0, 0.3333, 0.3719], ["H", 0.3333, 1.0, 0.3496], ["H", 0.1667, 0.1667, 0.3496], ["H", 0.3333, 0.5, 0.3496], ["H", 0.5, 0.8333, 0.3496], ["H", 0.6667, 0.6667, 0.3496], ["H", 0.6667, 0.1667, 0.3496], ["H", 0.8333, 0.5, 0.3496], ["H", 0.0, 0.8333, 0.3496], ["H", 1.0, 0.3333, 0.3496], ["Ga", 0.0007, 0.4961, 0.9999], ["Ga", 0.1665, 0.8256, 0.9972], ["Ga", 0.0039, 0.005, 0.9988], ["Ga", 0.1706, 0.335, 0.0028], ["Ga", 0.3402, 0.674, 0.0022], ["Ga", 0.3359, 0.1641, 0.9997], ["Ga", 0.5062, 0.5021, 0.0007], ["Ga", 0.6707, 0.835, 0.9999], ["Ga", 0.5031, 0.0017, 0.0013], ["Ga", 0.6717, 0.3314, 0.9982], ["Ga", 0.8377, 0.6669, 1.0], ["Ga", 0.837, 0.1654, 0.001], ["N", 0.1674, 0.6638, 0.0141], ["N", 0.3303, 0.9953, 0.013], ["N", 0.1709, 0.1666, 0.0143], ["N", 0.3394, 0.5038, 0.0145], ["N", 0.5073, 0.8374, 0.0154], ["N", 0.5034, 0.3319, 0.0126], ["N", 0.6713, 0.6687, 0.0143], ["N", 0.8379, 0.9991, 0.0141], ["N", 0.6707, 0.1672, 0.0146], ["N", 0.8356, 0.4996, 0.0138], ["N", 0.0059, 0.8376, 0.0121], ["N", 0.0034, 0.333, 0.0149], ["Ga", 0.1662, 0.6664, 0.0566], ["Ga", 0.3321, 0.9986, 0.0561], ["Ga", 0.1669, 0.1659, 0.0568], ["Ga", 0.3345, 0.5009, 0.057], ["Ga", 0.5017, 0.8343, 0.0572], ["Ga", 0.5009, 0.333, 0.056], ["Ga", 0.6675, 0.6675, 0.0566], ["Ga", 0.8339, 0.9997, 0.0566], ["Ga", 0.6673, 0.1671, 0.0567], ["Ga", 0.8333, 0.4996, 0.0563], ["Ga", 0.0013, 0.8344, 0.0556], ["Ga", 0.0001, 0.3336, 0.0571], ["N", 0.0, 0.5, 0.0707], ["N", 0.1667, 0.8333, 0.0707], ["N", 0.0, 0.0, 0.0707], ["N", 0.1667, 0.3333, 0.0707], ["N", 0.3333, 0.6667, 0.0707], ["N", 0.3333, 0.1667, 0.0707], ["N", 0.5, 0.5, 0.0707], ["N", 0.6667, 0.8333, 0.0707], ["N", 0.5, 0.0, 0.0707], ["N", 0.6667, 0.3333, 0.0707], ["N", 0.8333, 0.6667, 0.0707], ["N", 0.8333, 0.1667, 0.0707], ["Ga", 0.0, 0.5, 0.1134], ["Ga", 0.1667, 0.8333, 0.1134], ["Ga", 0.0, 0.0, 0.1134], ["Ga", 0.1667, 0.3333, 0.1134], ["Ga", 0.3333, 0.6667, 0.1134], ["Ga", 0.3333, 0.1667, 0.1134], ["Ga", 0.5, 0.5, 0.1134], ["Ga", 0.6667, 0.8333, 0.1134], ["Ga", 0.5, 0.0, 0.1134], ["Ga", 0.6667, 0.3333, 0.1134], ["Ga", 0.8333, 0.6667, 0.1134], ["Ga", 0.8333, 0.1667, 0.1134], ["N", 0.1667, 0.6667, 0.1274], ["N", 0.3333, 1.0, 0.1274], ["N", 0.1667, 0.1667, 0.1274], ["N", 0.3333, 0.5, 0.1274], ["N", 0.5, 0.8333, 0.1274], ["N", 0.5, 0.3333, 0.1274], ["N", 0.6667, 0.6667, 0.1274], ["N", 0.8333, 1.0, 0.1274], ["N", 0.6667, 0.1667, 0.1274], ["N", 0.8333, 0.5, 0.1274], ["N", 0.0, 0.8333, 0.1274], ["N", 1.0, 0.3333, 0.1274], ["Ga", 0.1667, 0.6667, 0.1702], ["Ga", 0.3333, 1.0, 0.1702], ["Ga", 0.1667, 0.1667, 0.1702], ["Ga", 0.3333, 0.5, 0.1702], ["Ga", 0.5, 0.8333, 0.1702], ["Ga", 0.5, 0.3333, 0.1702], ["Ga", 0.6667, 0.6667, 0.1702], ["Ga", 0.8333, 1.0, 0.1702], ["Ga", 0.6667, 0.1667, 0.1702], ["Ga", 0.8333, 0.5, 0.1702], ["Ga", 0.0, 0.8333, 0.1702], ["Ga", 1.0, 0.3333, 0.1702], ["N", 0.0, 0.5, 0.1841], ["N", 0.1667, 0.8333, 0.1841], ["N", 0.0, 0.0, 0.1841], ["N", 0.1667, 0.3333, 0.1841], ["N", 0.3333, 0.6667, 0.1841], ["N", 0.3333, 0.1667, 0.1841], ["N", 0.5, 0.5, 0.1841], ["N", 0.6667, 0.8333, 0.1841], ["N", 0.5, 0.0, 0.1841], ["N", 0.6667, 0.3333, 0.1841], ["N", 0.8333, 0.6667, 0.1841], ["N", 0.8333, 0.1667, 0.1841], ["Ga", 0.0, 0.5, 0.2269], ["Ga", 0.1667, 0.8333, 0.2269], ["Ga", 0.0, 0.0, 0.2269], ["Ga", 0.1667, 0.3333, 0.2269], ["Ga", 0.3333, 0.6667, 0.2269], ["Ga", 0.3333, 0.1667, 0.2269], ["Ga", 0.5, 0.5, 0.2269], ["Ga", 0.6667, 0.8333, 0.2269], ["Ga", 0.5, 0.0, 0.2269], ["Ga", 0.6667, 0.3333, 0.2269], ["Ga", 0.8333, 0.6667, 0.2269], ["Ga", 0.8333, 0.1667, 0.2269], ["N", 0.1667, 0.6667, 0.2409], ["N", 0.3333, 1.0, 0.2409], ["N", 0.1667, 0.1667, 0.2409], ["N", 0.3333, 0.5, 0.2409], ["N", 0.5, 0.8333, 0.2409], ["N", 0.5, 0.3333, 0.2409], ["N", 0.6667, 0.6667, 0.2409], ["N", 0.8333, 1.0, 0.2409], ["N", 0.6667, 0.1667, 0.2409], ["N", 0.8333, 0.5, 0.2409], ["N", 0.0, 0.8333, 0.2409], ["N", 1.0, 0.3333, 0.2409], ["H", 0.3333, 1.0, 0.2631], ["H", 0.1667, 0.1667, 0.2631], ["H", 0.3333, 0.5, 0.2631], ["H", 0.5, 0.8333, 0.2631], ["H", 0.6667, 0.6667, 0.2631], ["H", 0.6667, 0.1667, 0.2631], ["H", 0.8333, 0.5, 0.2631], ["H", 0.0, 0.8333, 0.2631], ["H", 1.0, 0.3333, 0.2631], ["O", 0.6728, 0.8653, 0.6528], ["O", 0.14, 0.4909, 0.7036], ["O", 0.8527, 0.6605, 0.7743], ["O", 0.3713, 0.6766, 0.6532], ["O", 0.9267, 0.6024, 0.8455], ["O", 0.102, 0.7276, 0.8949], ["Zr", 0.3235, 0.5182, 0.6827], ["Zr", 0.8188, 0.2906, 0.9346], ["O", 0.2934, 0.8165, 0.6984], ["Zr", 0.5063, 0.8536, 0.6813], ["O", 0.8121, 0.3133, 0.7014], ["O", 0.8327, 0.6696, 0.9603], ["Zr", 0.1144, 0.8076, 0.8541], ["O", 0.7831, 0.032, 0.7626], ["O", 0.3692, 0.697, 0.9624], ["O", 0.4471, 0.6843, 0.7079], ["O", 0.6227, 0.2287, 0.764], ["Zr", 0.8825, 0.0547, 0.9224], ["O", 0.7999, 0.8491, 0.9106], ["Zr", 0.0651, 0.0687, 0.8542], ["O", 0.1549, 0.0089, 0.7038], ["O", 0.2827, 0.3001, 0.859], ["O", 0.2856, 0.1411, 0.7555], ["Nb", 0.4702, 0.3823, 0.8483], ["O", 0.296, 0.5594, 0.8648], ["Zr", 0.2827, 0.7725, 0.7909], ["O", 0.3008, 0.3619, 0.9131], ["O", 0.6889, 0.3121, 0.9591], ["O", 0.4648, 0.4737, 0.6549], ["O", 0.1891, 0.5441, 0.917], ["Nb", 0.2036, 0.9991, 0.7818], ["O", 0.6788, 0.8428, 0.959], ["O", 0.6404, 0.3506, 0.6526], ["O", 0.8596, 0.1698, 0.9616], ["O", 0.1425, 0.7644, 0.958], ["O", 0.7326, 0.6083, 0.8945], ["O", 0.5459, 0.9996, 0.7234], ["O", 0.1822, 0.8257, 0.7568], ["O", 0.9752, 0.9847, 0.6487], ["O", 0.0053, 0.9697, 0.757], ["Zr", 0.8274, 0.1566, 0.8456], ["Nb", 0.5917, 0.2203, 0.8036], ["O", 0.6971, 0.7643, 0.7474], ["O", 0.4951, 0.9915, 0.9621], ["O", 0.8099, 0.2941, 0.8707], ["Zr", 0.5365, 0.8876, 0.9353], ["O", 0.1233, 0.5709, 0.8073], ["Nb", 0.4066, 0.7526, 0.867], ["O", 0.9529, 0.4656, 0.654], ["O", 0.3106, 0.7999, 0.8389], ["O", 0.8527, 0.0247, 0.8734], ["O", 0.8598, 0.8295, 0.698], ["O", 0.3658, 0.0092, 0.7958], ["Zr", 0.1678, 0.1694, 0.7237], ["Zr", 0.8854, 0.7756, 0.7391], ["O", 0.9902, 0.2679, 0.9123], ["Zr", 0.7444, 0.7766, 0.8688], ["Zr", 0.929, 0.5763, 0.7998], ["O", 0.0234, 0.0534, 0.9576], ["Zr", 0.9757, 0.3136, 0.6792], ["O", 0.9885, 0.1468, 0.7002], ["O", 0.8216, 0.6394, 0.6523], ["O", 0.4633, 0.2852, 0.8138], ["O", 0.6948, 0.9313, 0.7041], ["O", 0.8706, 0.0066, 0.8196], ["O", 0.1206, 0.0832, 0.8065], ["Nb", 0.9522, 0.0938, 0.785], ["O", 0.153, 0.849, 0.6497], ["O", 0.9413, 0.8491, 0.8549], ["O", 0.0953, 0.1075, 0.9021], ["O", 0.2396, 0.619, 0.7576], ["O", 0.4488, 0.1643, 0.7004], ["O", 0.8906, 0.487, 0.9123], ["O", 0.4681, 0.9829, 0.6547], ["O", 0.5888, 0.8192, 0.8556], ["O", 0.4827, 0.8314, 0.7747], ["Nb", 0.8536, 0.9683, 0.6776], ["O", 0.5114, 0.6783, 0.9134], ["O", 0.9502, 0.4712, 0.7625], ["O", 0.8502, 0.1544, 0.653], ["O", 0.103, 0.7991, 0.8079], ["O", 0.5181, 0.5268, 0.9601], ["Zr", 0.3584, 0.5399, 0.9391], ["O", 0.5896, 0.573, 0.846], ["Zr", 0.8264, 0.514, 0.6799], ["Zr", 0.1609, 0.372, 0.8839], ["O", 0.9879, 0.4708, 0.9598], ["O", 0.9423, 0.2519, 0.801], ["O", 0.2059, 0.3447, 0.9629], ["O", 0.2073, 0.0082, 0.8577], ["O", 0.9582, 0.6489, 0.7134], ["Zr", 0.0881, 0.4288, 0.7754], ["O", 0.6373, 0.4218, 0.7047], ["O", 0.703, 0.0657, 0.9178], ["O", 0.0423, 0.2531, 0.8513], ["O", 0.748, 0.3904, 0.8135], ["O", 0.1582, 0.3723, 0.6537], ["Zr", 0.7904, 0.4671, 0.8739], ["O", 0.3167, 0.1565, 0.9583], ["O", 0.3482, 0.1717, 0.6519], ["O", 0.574, 0.3347, 0.8718], ["O", 0.6411, 0.1071, 0.8236], ["Nb", 0.6218, 0.8816, 0.746], ["Zr", 0.6238, 0.2045, 0.7215], ["Zr", 0.2807, 0.9772, 0.6773], ["O", 0.3265, 0.3393, 0.7018], ["Nb", 0.4853, 0.3306, 0.677], ["O", 0.405, 0.8459, 0.9001], ["Zr", 0.1517, 0.6723, 0.7241], ["Nb", 0.0798, 0.6253, 0.9295], ["O", 0.1006, 0.2542, 0.7591], ["Zr", 0.6955, 0.6699, 0.9348], ["Nb", 0.1971, 0.1947, 0.9385]]}, "definitions": "The barrier for holes is the channel's valence edge less the insulator's, and that for electrons is the insulator's conduction edge less the channel's. By our own rule, the glass's valence edge passes over one filled level for every 20 anions, which in oxides usually puts it 0.2 to 0.7 eV under the highest, and with nitrogen can put it further. Its conduction edge passes over up to as many empty levels that are spread over fewer than ten atoms.", "run_times": ["r²SCAN and HSE06 on the channel's crystal (4 atoms): 11 s on 16 vCPUs (Intel Xeon).", "melt, quench and vibrations of the glass with PET-MAD, 6 runs (104 atoms): 1,535 to 2,185 s each on 4 vCPUs (AMD EPYC).", "r²SCAN relaxation of the glass in the DFT code, 6 runs (104 atoms): 171 to 678 s each on 16 vCPUs (AMD EPYC, Intel Xeon).", "levels of the glass in the DFT code, once with HSE06 and twice with dielectric-dependent PBE0, 6 runs (104 atoms): 225 to 460 s each on 16 vCPUs (AMD EPYC, Intel Xeon).", "melt and quench of the insulator on the channel with PET-MAD, 10 runs (281 atoms): 625 to 1,730 s each on 16 vCPUs (AMD EPYC, Intel Xeon).", "r²SCAN relaxation of the stack in the DFT code, 10 runs (371 atoms): 413 to 655 s each on 16 vCPUs (AMD EPYC, Intel Xeon)."]}